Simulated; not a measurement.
{"formula": "Ga2SbS4", "space_group": "P4/nnc", "property": "Seebeck coefficient against doping and temperature", "of": {"carriers": "holes"}, "method": {"name": "Boltzmann equation at a constant relaxation time, on r²SCAN's bands with spin–orbit coupling", "program": "The DFT code and BoltzTraP2 26.3.1", "known_error": "In our only tests with gaps over 1 eV in r²SCAN, on three oxides and TiCoSb, whose gaps reach 2.2 eV, it fell short of all 14 measured coefficients, typically by a third. Our checks add no k-points between the lines that a note describes, so a value can occasionally be off by several times what they show, above all where many bands cross near an edge, as in a supercell."}, "notes": ["Each mass is that of one parabolic band with as many holes and the same conductivity or Seebeck coefficient.", "The values without an axis are for grains of all orientations side by side.", "While one sign of carrier conducts, the coefficient depends on how the relaxation time changes with energy, and not on its length. The second set of values has scattering in proportion to the density of states, which in doped crystals missed measurements by more, nearly always falling short, and sometimes had the wrong sign.", "The highest power factor is sought among the dopings of 10¹⁷ to 10²¹ per cm³ that give the coefficient the carriers' own sign, and leave the Fermi level within 0.5 eV of the gap.", "Doping only moves the Fermi level in the static crystal's bands, which is crude at 10²¹ per cm³. Phonon drag and polarons are left out, and whether the crystal can be so doped or so heated isn't calculated.", "The remaining notes are on the crystal's structure and ground state.", "The gap in r²SCAN is typically 20 to 30% too narrow, by our tests.", "With spin–orbit coupling a gap in r²SCAN is usually too narrow, so it needn't be nearer the real one than the gap without."], "values": {"net_doping_per_cm3": [1e+18, 1e+19, 1e+20, 1e+21], "seebeck_coefficient_microvolt_per_K": {"300 K": [654, 456, 263, 97], "600 K": [735, 537, 339, 148], "900 K": [773, 575, 377, 181]}, "seebeck_coefficient_with_scattering_by_density_of_states_microvolt_per_K": {"300 K": [590, 392, 200, 44], "600 K": [688, 490, 294, 117], "900 K": [762, 564, 367, 190]}, "seebeck_coefficient_by_axis_microvolt_per_K": {"a": {"300 K": [651, 453, 258, 81], "600 K": [724, 526, 328, 136], "900 K": [767, 568, 370, 176]}, "c": {"300 K": [672, 475, 288, 156], "600 K": [773, 575, 377, 182], "900 K": [793, 595, 396, 194]}}, "conductivity_over_relaxation_time_1e18_per_ohm_m_s": {"300 K": [0.011, 0.11, 1.1, 8.2], "600 K": [0.0074, 0.073, 0.72, 6.0], "900 K": [0.0055, 0.055, 0.55, 4.8]}, "conductivity_over_relaxation_time_by_axis_1e18_per_ohm_m_s": {"a": {"300 K": [0.014, 0.14, 1.3, 9.8], "600 K": [0.0086, 0.086, 0.84, 6.7], "900 K": [0.0062, 0.062, 0.61, 5.2]}, "c": {"300 K": [0.0055, 0.055, 0.53, 5.0], "600 K": [0.0049, 0.049, 0.48, 4.7], "900 K": [0.0042, 0.042, 0.42, 4.0]}}, "fermi_level_below_the_valence_band_top_eV": {"300 K": [-0.14, -0.08, -0.01, 0.08], "600 K": [-0.34, -0.22, -0.09, 0.04], "900 K": [-0.55, -0.38, -0.2, 0.0]}, "conductivity_mass_in_electron_masses": {"300 K": [2.5, 2.5, 2.6, 3.4], "600 K": [3.8, 3.8, 3.9, 4.7], "900 K": [5.1, 5.1, 5.2, 5.9]}, "seebeck_mass_in_electron_masses": {"300 K": [3.5, 3.5, 3.5, 3.5], "600 K": [3.2, 3.2, 3.2, 3.0], "900 K": [2.9, 2.9, 2.9, 2.7]}, "highest_power_factor_over_relaxation_time_1e10_W_per_m_K2_s": {"300 K": 9.6, "600 K": 14, "900 K": 16}, "doping_at_that_power_factor_per_cm3": {"300 K": 4e+20, "600 K": 6e+20, "900 K": 9e+20}, "seebeck_coefficient_at_that_power_factor_microvolt_per_K": {"300 K": 161, "600 K": 185, "900 K": 191}, "gap_of_these_bands_eV": 2.38}, "structure": {"origin_choice": 2, "cell": {"a": 7.486, "c": 12.097}, "sites": [["Ga", "4c", 0.25, 0.75, 0.75], ["Ga", "4d", 0.25, 0.75, 0], ["Sb", "4e", 0.25, 0.25, 0.1241], ["S", "16k", 0.0847, 0.59, 0.6258]], "relaxed_in": "r²SCAN", "starting_structure": "a guess, made by putting other elements into another crystal's structure, and relaxing or resizing it with learned potentials"}, "ground_state": {"method": "r²SCAN", "program": "dft", "energy_above_hull_meV_per_atom": 0, "magnetic_order": "none"}, "notes_on_the_results": {"notes": ["The bands have a gap of 2.38 eV, against a gap of 2.55 eV without spin–orbit coupling.", "The sums count the calculated bands' states within 1.2 eV of the band edges, with BoltzTraP2's limit on the Fermi function's argument (fd._FD_XMAX) set to 60. For the second set, our script finds the mean squared velocity at each energy in bins of 0.005 meV, on up to eight randomly shifted k-meshes.", "BoltzTraP2 interpolated the bands from 161 k-points that symmetry leaves distinct, and misses further points near the edges by about 1 meV. The crystal's lattice planes lie up to 12.1 Å apart, so each k-point near a band edge was put on a line of 12 across the zone, at right angles to those planes. As a check, the sums were repeated with lines of half as many, and with a Fourier series that is smoother from one line to the next, each time with other random shifts. That changes the given tables of Seebeck coefficients and conductivities by 2% or less, with a coefficient's size taken as at least 86 μV/K and at most 500."]}, "run_times": {"this_property": ["r²SCAN+SOC single point with band energies, 3 runs (28 atoms, 18 k-points): from 29 s (bands at 12 k-points) to 2.8 min (bands at 93 k-points) on 16 vCPUs (Intel Xeon), summing to 3.8 min.", "r²SCAN+SOC single point with band energies (28 atoms, 18 k-points, bands at 89 k-points): 4.9 min on 16 vCPUs (Intel Xeon).", "BoltzTraP2, band interpolation and Boltzmann transport, 3 runs (28 atoms, 22 bands): from 11 s (101 irreducible k-points) to 15 s (161 irreducible k-points) on 4 vCPUs (AMD EPYC), summing to 39 s.", "Together these used 2.4 vCPU-hours."]}}